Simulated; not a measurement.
{"formula": "SrMnPF", "space_group": "P4/nmm", "property": "infrared spectrum", "method": {"name": "r²SCAN, from the harmonic vibrations at Γ and the Born charges, with those charges from Berry phases, and with the electronic permittivity in HSE06", "program": "dft", "known_error": "In our tests of r²SCAN on 200 measured infrared and Raman lines of 41 crystals, half of the frequencies were within 1.6% and nine in ten within 7%, soft ones worst, but no intensity was compared with a measurement; none of those tests was on a magnet."}, "notes": ["In our tests HSE06's electronic permittivity was 5% below the measured one in MnO, and 7 to 25% below PBEsol+U's in four oxides.", "By symmetry, the optical modes are 2A1g + 2B1g + 4Eg, seen in Raman spectra alone; and 3A2u + 3Eu, seen in infrared spectra alone.", "Only a few kinds of bond are examined in naming a mode's motion, so it may also stretch others.", "The lines are at their harmonic, transverse frequencies. Stability away from Γ wasn't calculated. Intensities are areas, averaged over directions and for a mole of the formula as it's written. A relative one has the largest as 100, and is null where symmetry forbids the line. Brackets give the direction of the field that is absorbed. Only the main shares of the kinetic energy are given.", "The remaining notes are on the crystal's structure and ground state.", "r²SCAN can choose the wrong magnetic order, or give one to a crystal that really has none."], "caution": "Some of these results are doubtful; see the notes after them.", "structure": {"origin_choice": 2, "cell": {"a": 4.038, "c": 8.968}, "sites": [["Sr", "2c", 0.25, 0.25, 0.3419], ["Mn", "2a", 0.75, 0.25, 0], ["P", "2c", 0.25, 0.25, 0.8455], ["F", "2b", 0.75, 0.25, 0.5]], "relaxed_in": "r²SCAN", "starting_structure": "a calculated one from the Materials Project"}, "values": {"infrared_active_lines": 6, "strongest_line_cm-1": 288, "its_intensity_km_per_mol": 436, "total_intensity_km_per_mol": 1242, "highest_polar_longitudinal_frequency_cm-1": 386, "lines": [{"frequency_cm-1": 81, "symmetry": "Eu (⊥ c)", "relative_intensity": 10, "raman_active": false, "kinetic_energy": "Mn 40%, Sr 37%, P 15%"}, {"frequency_cm-1": 110, "symmetry": "Eg", "relative_intensity": null, "raman_active": true, "kinetic_energy": "Sr 96%"}, {"frequency_cm-1": 120, "symmetry": "A2u (∥ c)", "relative_intensity": 13, "raman_active": false, "kinetic_energy": "Sr 44%, Mn 36%, P 18%"}, {"frequency_cm-1": 168, "symmetry": "Eg", "relative_intensity": null, "raman_active": true, "kinetic_energy": "Mn 62%, P 37%"}, {"frequency_cm-1": 173, "symmetry": "B1g", "relative_intensity": null, "raman_active": true, "kinetic_energy": "Mn 100%"}, {"frequency_cm-1": 176, "symmetry": "A1g", "relative_intensity": null, "raman_active": true, "kinetic_energy": "Sr 95%"}, {"frequency_cm-1": 233, "symmetry": "B1g", "relative_intensity": null, "raman_active": true, "kinetic_energy": "F 100%", "motion": "stretches Sr–F"}, {"frequency_cm-1": 238, "symmetry": "Eu (⊥ c)", "relative_intensity": 75, "raman_active": false, "kinetic_energy": "F 83%, Sr 17%", "motion": "stretches Sr–F"}, {"frequency_cm-1": 274, "symmetry": "A2u (∥ c)", "relative_intensity": 82, "raman_active": false, "kinetic_energy": "F 66%", "motion": "stretches Sr–F"}, {"frequency_cm-1": 282, "symmetry": "A1g", "relative_intensity": null, "raman_active": true, "kinetic_energy": "P 95%", "motion": "stretches Mn–P"}, {"frequency_cm-1": 283, "symmetry": "Eg", "relative_intensity": null, "raman_active": true, "kinetic_energy": "P 61%, Mn 38%", "motion": "stretches Mn–P"}, {"frequency_cm-1": 288, "symmetry": "Eu (⊥ c)", "relative_intensity": 100, "raman_active": false, "kinetic_energy": "P 69%, Mn 31%", "motion": "stretches Mn–P"}, {"frequency_cm-1": 310, "symmetry": "Eg", "relative_intensity": null, "raman_active": true, "kinetic_energy": "F 96%", "motion": "stretches Sr–F"}, {"frequency_cm-1": 340, "symmetry": "A2u (∥ c)", "relative_intensity": 5, "raman_active": false, "kinetic_energy": "P 53%, F 23%, Mn 22%", "motion": "stretches Mn–P"}]}, "ground_state": {"method": "r²SCAN", "program": "dft", "energy_above_hull_meV_per_atom": 0, "magnetic_order": "antiferromagnetic"}, "notes_on_the_results": {"notes": ["The second strongest line, at 274 cm⁻¹, is 82% as strong as the strongest, so a small error could make them change places.", "The Born charges, as means over directions and each element's atoms, are 2.82 for Sr, 0.92 for Mn, −2.09 for P and −1.65 for F. A line's dipole needn't follow from the mean Born charges, since their principal values run from 0.11 to 1.33 for Mn, from −2.57 to −1.14 for P and from −2.30 to −1.33 for F.", "The remaining notes are on the crystal's structure and ground state.", "Without a U, the gap in r²SCAN of a compound with moments on an open d shell can be several times too narrow."]}, "run_times": {"this_property": ["r²SCAN finite-difference Γ-point phonons with their ground state (8 atoms, 144 k-points, spin-polarised): 2.6 min on 16 vCPUs (AMD EPYC).", "r²SCAN single point with Berry-phase polarisation, 7 runs (8 atoms, 405 k-points, spin-polarised): 86 s to 2.2 min each on 4 vCPUs (AMD EPYC), summing to 14 min.", "r²SCAN single point with Berry-phase polarisation, 4 runs (8 atoms, 405 k-points, spin-polarised): 45 to 91 s each on 16 vCPUs (AMD EPYC), summing to 4.4 min.", "HSE06 single point (8 atoms, 64 k-points, spin-polarised): 50 s on 16 vCPUs (AMD EPYC).", "HSE06 DFPT permittivity and Born charges with their ground state (8 atoms, 64 k-points, 240-point k-mesh for the field's response in a reduced basis, 384-point k-mesh for the sum of the electric susceptibility, 3×3×3 k-mesh for the exact exchange in that response, spin-polarised): 73 min on 32 vCPUs (Intel Xeon).", "Together these used 42 vCPU-hours."]}}